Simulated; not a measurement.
{"formula": "CaMoON2", "space_group": "P1", "property": "electric field gradients and quadrupole couplings", "method": {"name": "r²SCAN", "program": "dft", "known_error": "In our tests on 74 crystals, 83 quadrupole couplings of various elements lay typically 10% from the measured ones, and within 25% four times in five, though small ones can be far off."}, "notes": ["The gradients are for atoms at rest. Vzz is the tensor's principal value of largest size. A coupling is the size of eQVzz/h, for the isotope's tabulated quadrupole moment Q (Stone, IAEA, INDC(NDS)-0833, 2021). A site's number counts its element's sites in the structure's order.", "The remaining notes are on the crystal's structure and ground state.", "The gap in r²SCAN is typically 20 to 30% too narrow, by our tests."], "caution": "Some of these results are doubtful; see the notes after them.", "values": {"sites": {"Ca1": {"Vzz_1e21_V_per_m2": -3.7, "asymmetry": 0.52, "isotope": "43Ca", "quadrupole_coupling_size_MHz": 3.65, "highest_NQR_line_MHz": 0.76}, "Ca2": {"Vzz_1e21_V_per_m2": 2.54, "asymmetry": 0.79, "isotope": "43Ca", "quadrupole_coupling_size_MHz": 2.51, "highest_NQR_line_MHz": 0.502}, "Ca3": {"Vzz_1e21_V_per_m2": -3.99, "asymmetry": 0.61, "isotope": "43Ca", "quadrupole_coupling_size_MHz": 3.93, "highest_NQR_line_MHz": 0.81}, "Ca4": {"Vzz_1e21_V_per_m2": -1.52, "asymmetry": 0.95, "isotope": "43Ca", "quadrupole_coupling_size_MHz": 1.5, "highest_NQR_line_MHz": 0.289}, "Mo1": {"Vzz_1e21_V_per_m2": 7.99, "asymmetry": 0.72, "isotope": "95Mo", "quadrupole_coupling_size_MHz": 4.25, "highest_NQR_line_MHz": 1.18}, "Mo2": {"Vzz_1e21_V_per_m2": 5.37, "asymmetry": 0.19, "isotope": "95Mo", "quadrupole_coupling_size_MHz": 2.85, "highest_NQR_line_MHz": 0.85}, "Mo3": {"Vzz_1e21_V_per_m2": 7.1, "asymmetry": 0.58, "isotope": "95Mo", "quadrupole_coupling_size_MHz": 3.78, "highest_NQR_line_MHz": 1.07}, "Mo4": {"Vzz_1e21_V_per_m2": 8.34, "asymmetry": 0.65, "isotope": "95Mo", "quadrupole_coupling_size_MHz": 4.44, "highest_NQR_line_MHz": 1.24}, "O1": {"Vzz_1e21_V_per_m2": 4.46, "asymmetry": 0.35, "isotope": "17O", "quadrupole_coupling_size_MHz": 2.76, "highest_NQR_line_MHz": 0.809}, "O2": {"Vzz_1e21_V_per_m2": 5.39, "asymmetry": 0.09, "isotope": "17O", "quadrupole_coupling_size_MHz": 3.34, "highest_NQR_line_MHz": 0.999}, "O3": {"Vzz_1e21_V_per_m2": 5.06, "asymmetry": 0.18, "isotope": "17O", "quadrupole_coupling_size_MHz": 3.13, "highest_NQR_line_MHz": 0.933}, "O4": {"Vzz_1e21_V_per_m2": 4.34, "asymmetry": 0.4, "isotope": "17O", "quadrupole_coupling_size_MHz": 2.68, "highest_NQR_line_MHz": 0.782}, "N1": {"Vzz_1e21_V_per_m2": 3.24, "asymmetry": 0.42, "Vzz_axis": "at 82° to its shortest bond (to Mo)", "isotope": "14N", "quadrupole_coupling_size_MHz": 1.6, "highest_NQR_line_MHz": 1.37}, "N2": {"Vzz_1e21_V_per_m2": 3.86, "asymmetry": 0.26, "Vzz_axis": "at 88° to its shortest bond (to Mo)", "isotope": "14N", "quadrupole_coupling_size_MHz": 1.91, "highest_NQR_line_MHz": 1.55}, "N3": {"Vzz_1e21_V_per_m2": 2.94, "asymmetry": 0.85, "Vzz_axis": "at 84° to its shortest bond (to Mo)", "isotope": "14N", "quadrupole_coupling_size_MHz": 1.45, "highest_NQR_line_MHz": 1.4}, "N4": {"Vzz_1e21_V_per_m2": 3.5, "asymmetry": 0.83, "Vzz_axis": "at 89° to its shortest bond (to Mo)", "isotope": "14N", "quadrupole_coupling_size_MHz": 1.73, "highest_NQR_line_MHz": 1.66}, "N5": {"Vzz_1e21_V_per_m2": -3.98, "asymmetry": 0.67, "Vzz_axis": "towards a neighbouring Mo", "isotope": "14N", "quadrupole_coupling_size_MHz": 1.97, "highest_NQR_line_MHz": 1.81}, "N6": {"Vzz_1e21_V_per_m2": 3.09, "asymmetry": 0.2, "Vzz_axis": "at 89° to its shortest bond (to Mo)", "isotope": "14N", "quadrupole_coupling_size_MHz": 1.53, "highest_NQR_line_MHz": 1.22}, "N7": {"Vzz_1e21_V_per_m2": 3.03, "asymmetry": 0.68, "Vzz_axis": "at 76° to its shortest bond (to Mo)", "isotope": "14N", "quadrupole_coupling_size_MHz": 1.5, "highest_NQR_line_MHz": 1.38}, "N8": {"Vzz_1e21_V_per_m2": 2.01, "asymmetry": 0.58, "Vzz_axis": "at 87° to its shortest bond (to Mo)", "isotope": "14N", "quadrupole_coupling_size_MHz": 0.993, "highest_NQR_line_MHz": 0.889}}}, "structure": {"cell": {"a": 5.508, "b": 5.554, "c": 9.692, "alpha": 74.82, "beta": 73.49, "gamma": 60.98}, "sites": [["Ca", "1a", 0, 0, 0], ["Ca", "1a", 0.2401, 0.2393, 0.2529], ["Ca", "1a", 0.4877, 0.485, 0.4987], ["Ca", "1a", 0.7493, 0.7793, 0.7349], ["Mo", "1a", 0.0909, 0.1515, 0.6328], ["Mo", "1a", 0.3628, 0.3939, 0.872], ["Mo", "1a", 0.6388, 0.6177, 0.1175], ["Mo", "1a", 0.8747, 0.8537, 0.3674], ["O", "1a", 0.0828, 0.8928, 0.5383], ["O", "1a", 0.5154, 0.0254, 0.5397], ["O", "1a", 0.5585, 0.3616, 0.0539], ["O", "1a", 0.7895, 0.238, 0.3067], ["N", "1a", 0.0189, 0.4741, 0.0367], ["N", "1a", 0.2187, 0.309, 0.7565], ["N", "1a", 0.2257, 0.7038, 0.265], ["N", "1a", 0.31, 0.7349, 0.795], ["N", "1a", 0.4878, 0.9248, 1.0012], ["N", "1a", 0.6793, 0.8013, 0.2671], ["N", "1a", 0.7782, 0.1908, 0.7761], ["N", "1a", 0.9547, 0.4702, 0.5098]], "relaxed_in": "r²SCAN", "starting_structure": "a calculated one from the Open Quantum Materials Database"}, "ground_state": {"method": "r²SCAN", "program": "dft", "energy_above_hull_meV_per_atom": 89, "magnetic_order": "none"}, "notes_on_the_results": {"notes": ["By Löwdin's projections, N2's p orbital along the axis of Vzz holds 1.25 electrons, and the two across it 1.40 each on average; N4's p orbital along the axis of Vzz holds 1.26 electrons, and the two across it 1.38 each on average; N5's p orbital along the axis of Vzz holds 1.39 electrons, and the two across it 1.29 each on average. These counts move charge from anions to cations, so they compare only between sites with like neighbours, and to about 0.03 electron. In our tests an imbalance of under 0.2 electron followed the gradient poorly.", "Where the asymmetry is near 1, Vzz's sign and axis say little."]}, "run_times": {"this_property": ["r²SCAN single point with electric field gradients (20 atoms, 168 k-points): 18 s on 16 vCPUs (AMD EPYC).", "r²SCAN single point (20 atoms, 168 k-points): 27 s on 16 vCPUs (AMD EPYC).", "Together these used 12 vCPU-minutes."]}}